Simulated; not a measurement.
{"property": "migration barrier of a dopant or an impurity", "host": "WSe2", "host_structure": "bulk 2H", "guest": "Br", "defect": "interstitial Br", "charge": -1, "unpaired_electrons": 0, "choice_of_charge": "A rough first look in r²SCAN tried the charges +1 and −1. This one was taken as the lowest of those over part of the gap. It needn't be the stable one at a given Fermi level.", "definition": "The highest point of the lowest path that was found on which the guest can travel without end in at least one direction, counted from the defect's lowest form (a form is a relaxed local minimum), at a fixed charge and spin. As for diffusion in equilibrium, the path needn't pass through that form, though a guest that starts there has to get out of it first. The guest may take a host atom's site while that atom stays beside it (within 3.3 Å for the lowest form, unless the path has a lower one, and about 4.7 Å on the way, or 0.3 Å more in the larger cell). It leaves out the energy to form the defect, and any trapping at others.", "method": "Plane-wave PAW DFT in our DFT code, on the host's measured lattice (Schutte et al., 1987, doi:10.1016/0022-4596(87)90057-0), with the supercell fixed and all atoms free, but for one far atom in each layer, whose two coordinates along the layer were fixed to keep the layers in register. Forms were relaxed from many starts and joined by climbing-image elastic bands, in r²SCAN at 420 eV, in 72 sites with one mean-value k-point. The search then went on from its low forms and hops in 192 sites with one mean-value k-point. In all it took 71 relaxations and 39 bands in r²SCAN. r²SCAN's barrier is from single points on the deciding structures, at 520 eV with 2×2×2 k-points. HSE06's adds to each of those the change from r²SCAN to HSE06 in the 72-site cell, where both relaxed the forms and the bands. HSE06 had no search of its own. The barrier has no spin polarisation. Single points at 420 eV, with the searches' k-points, then tested the lowest form and the highest saddle against r²SCAN's triplet and, if that lay under 2.5 eV above, against a start with opposite spins. Warnings about magnetism can come from those. A charged cell has a uniform background, and no correction, which would nearly cancel in a barrier. There is no zero-point, thermal, spin–orbit or added dispersion term.", "known_errors": "Against measured barriers of interstitials, r²SCAN missed 13 in covalent semiconductors, mostly silicon, by 0.11 eV on average (at worst 0.75 too low); 5 of H, Li and He in TiO₂, SnO₂ and In₂O₃ by 0.42 eV on average (at worst 1.15 too low); and 10 loosely measured ones, most in nitrides, by 0.43 eV on average (at worst 1.15 too low). HSE06 did about as well. None was of a halogen or in HfO₂, ZrO₂ or Al₂O₃, and a measured barrier can include trapping or be along a harder direction. The search can miss a lower form or path. A second one, with other random starts and twice the effort, moved 3 of 97 barriers by over 0.1 eV. VASP, on the same structures, came within 0.02 eV of 18 r²SCAN barriers of closed-shell defects in hosts with a gap, on average, and 0.11 at worst.", "doubts": ["Some of these results are doubtful; see the notes after them."], "migration_barrier_eV": {"r2SCAN": 1.54, "HSE06": 1.67}, "r2SCAN_barrier_is_for_travel": "within the (0 0 1) plane", "directions": {"about": "These are r²SCAN's as relaxed, and those by extent count from form A. Directions and planes are in the conventional cell, and stand for their equivalents, which together may span more dimensions than one path does. All but the lowest had a lighter search, and so are upper bounds.", "r2SCAN_barriers_by_extent_of_travel_eV": {"within the (0 0 1) plane": 1.53}}, "path": {"about": "Structures and energies here are r²SCAN's as relaxed, before the final single points, and energies count from form A. A letter stands for all of a form's copies by symmetry, and a hop may be taken either way. Up to five of the lowest forms are listed, with those on the path. Other atoms than those named may lie well off their sites.", "forms": {"A": {"r2SCAN_energy_eV": 0.0, "is": "Br between the sites. Nearest to the guest are 6 Se at 2.74 Å."}, "B": {"r2SCAN_energy_eV": 2.88, "is": "Br on a site of Se, with a displaced Se atom 3.1 Å from it. Nearest to the guest are 3 W at 2.56 to 2.63 Å and 1 Se at 3.10 Å."}, "C": {"r2SCAN_energy_eV": 4.76, "is": "Br between the sites, with a displaced Se atom 2.5 Å from it. Nearest to the guest are 3 W at 2.50 to 2.73 Å, 1 Se at 2.54 Å and 1 Se at 2.95 Å."}, "D": {"r2SCAN_energy_eV": 5.19, "is": "Br 0.9 Å from a site of W, with a displaced W atom 2.3 Å from it. Nearest to the guest are 1 W at 2.34 Å, 2 W at 2.57 Å and 2 Se at 2.69 Å."}, "E": {"r2SCAN_energy_eV": 5.3, "is": "Br between the sites. Nearest to the guest are 3 W at 2.40 to 2.61 Å and 3 Se at 2.51 to 2.65 Å."}}, "hops": [{"hop": 1, "between": ["A", "A"], "largest_moves": "Br by 3.3 Å", "r2SCAN_energies_along_it_eV": [0.0, 0.21, 0.91, 1.53, 1.22, 0.44, 0.07, 0.0], "is_the_highest": true}], "a_sequence_of_hops_that_repeats": [1], "at_the_highest_saddle": "Nearest to the guest are 2 Se at 2.44 Å."}, "r2SCAN_as_relaxed_by_sites_in_the_supercell_eV": {"72": 1.73, "192": 1.53, "72, for the larger cell's form and saddle": 1.89}, "structures": {"about": "The cells are the host's measured ones. The atoms are those within 4.5 Å of the guest, in Å from it, as r²SCAN relaxed them. The saddle needn't lie beside the lowest form.", "space_group": "P6_3/mmc (194)", "conventional_cell_ang": [[3.282, 0.0, 0.0], [-1.641, 2.842, 0.0], [0.0, 0.0, 12.96]], "supercell_ang": [[13.128, 0.0, 0.0], [-6.564, 11.369, 0.0], [0.0, 0.0, 25.92]], "lowest_form": ["Br 0.00 0.00 0.00", "Se 0.00 1.98 1.89", "Se -1.71 0.99 -1.89", "Se 0.00 -1.98 -1.89", "Se 1.71 -0.99 1.89", "Se 1.72 0.99 -1.90", "Se -1.72 -0.99 1.89", "W 1.65 0.95 3.49", "W -1.65 -0.95 -3.49", "W -1.65 0.95 3.49", "W 0.00 1.91 -3.49", "W 1.65 -0.95 -3.49", "W 0.00 -1.91 3.49", "Se 3.25 1.87 1.75", "Se 0.00 3.75 -1.75", "Se -3.25 1.87 1.75", "Se 3.25 -1.88 -1.75", "Se -3.25 -1.88 -1.75", "Se 0.00 -3.76 1.75"], "highest_saddle": ["Br 0.00 0.00 0.00", "Se 0.00 1.11 2.17", "Se 0.00 -1.11 -2.17", "Se -1.61 1.85 -1.87", "Se 1.61 -1.85 1.87", "Se 1.61 1.85 -1.87", "Se -1.61 -1.85 1.87", "W 0.00 0.92 -3.59", "W 0.00 -0.92 3.59", "Se -3.23 1.00 1.83", "Se 3.23 -1.00 -1.82", "Se 3.24 1.00 1.82", "Se -3.24 -1.00 -1.82", "W 1.70 1.99 3.62", "W -1.70 -1.99 -3.61", "W -1.70 1.99 3.62", "W 1.70 -1.99 -3.62"]}, "notes_on_the_results": {"doubts": ["r²SCAN's barrier changed by -0.36 eV from the smaller supercell to the larger, so it may not be converged in the cell's size. The larger has twice as many layers but is only 15% wider, so the guest is hardly more dilute along them."]}, "warnings_in_any_run_including_those_set_aside": {"cutoff_below_recommended": "The cutoff of 420 eV is below the recommended 500 eV.", "barrier_in_doubt": "The path is highest at an end point, so it has no barrier, to the accuracy of force_tolerance.", "neb_end_point": "The last end point has a residual force of 0.0571 eV/Å, so the barrier from this end point is underestimated.", "changed_orbitals": "An atom's p, d or f electrons moved to other orbitals or atoms between two SCF runs.", "neb_electronic_states": "The barrier may be based on energies from two different electronic states.", "lost_moment": "An atom or the cell lost its initial magnetic moment."}, "run_times": ["a first look at one charge, with several r²SCAN relaxations side by side, in our DFT code (73 atoms): 409 s on 16 vCPUs (AMD EPYC).", "a stretch of the search, which is many r²SCAN relaxations and elastic bands, in our DFT code, 2 runs (73 atoms): 3,838 to 6,932 s each on 16 vCPUs (AMD EPYC).", "r²SCAN single point, in our DFT code, 2 runs (73 atoms): 29 to 31 s each on 16 vCPUs (AMD EPYC).", "a stretch of the search, which is many r²SCAN relaxations and elastic bands, in our DFT code (193 atoms): 4,577 s on 32 vCPUs (AMD EPYC).", "r²SCAN single point, at the higher cutoff and on the finer mesh, in our DFT code, 2 runs (193 atoms): 568 to 1,204 s each on 16 vCPUs (AMD EPYC, Intel Xeon).", "relaxations in r²SCAN and then in HSE06, in our DFT code (73 atoms): 146 s on 16 vCPUs (AMD EPYC).", "elastic bands in r²SCAN and then in HSE06, with their ends' relaxations, in our DFT code (73 atoms): 801 s on 16 vCPUs (AMD EPYC).", "HSE06 single point, in our DFT code (73 atoms): 113 s on 16 vCPUs (AMD EPYC).", "r²SCAN single points that test a closed shell against spin-polarised states, in our DFT code (193 atoms): 607 s on 32 vCPUs (Intel Xeon).", "r²SCAN and HSE06 single points that test a closed shell against spin-polarised states, in our DFT code, 2 runs (73 atoms): 806 to 912 s each on 16 vCPUs (AMD EPYC)."]}